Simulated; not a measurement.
{"pair": "Kr–Pd", "atomic_numbers": [36, 46], "series": ["Short-range repulsion between Kr and another atom", "Short-range repulsion between Pd and another atom"], "about": "The energy of two neutral atoms as they're pushed together, over that of the separate atoms in the same method. It sets how an ion scatters and slows in plasma etching, sputtering and implantation. Each value is that of the lowest electronic state found with the nuclei at rest. A real collision can be too fast to stay in that state, and can eject electrons, and in a solid the neighbours change the last few eV.", "method": "All-electron calculations in PySCF, spin-unrestricted, with scalar relativity (spin-free X2C), Gaussian nuclei, density fitting and no spin–orbit coupling. The basis is Dyall's uncontracted all-electron triple-zeta one, to which we added even-tempered diffuse functions, and d and f functions in its gaps. It has no counterpoise correction. Of the functionals, r²SCAN is the main one, and only ωB97M-V has a term for dispersion.", "search": "At each distance r²SCAN searched the spins and the numbers of filled σ, π, δ and φ orbitals, in the like double-zeta basis, with real orbitals and the symmetry C2v. It moved one electron at a time, tried the neighbouring distances' configurations and orbitals, and tried opposite spins on the two atoms. The other methods ranked up to twelve of its configurations within 2 eV of its lowest, in that basis. Its own lowest few and each of theirs were then run in the triple-zeta basis, where each method gives its lowest. They all start from r²SCAN's orbitals, so they can miss a state that it puts higher or lacks, as where Hartree–Fock would part the two spins further, or slide into another of the same symmetry. No solution's stability was tested, so one may be a saddle point, and too high. For each free atom, up to eight within 2 eV were run in every method. A d-block atom was also run from every high-spin filling of its s and d orbitals, and of their hybrids. Under about 100 eV, Hartree–Fock then made a like search of its own for the pair, and gives the lower of its two results. MP2 and CCSD(T) weren't run on that search's states.", "correlated_methods": "CCSD(T) is unrestricted MP2 in the triple-zeta basis, plus the difference between CCSD(T) and MP2 in the double-zeta one, without its highest empty orbitals. For the pair it's the lowest over the configurations that are lowest in r²SCAN, ωB97M-V or MP2. A run with an amplitude over 0.6 has broken down, and isn't counted, for the pair or for an atom. CCSD(T) also needs the same Hartree–Fock determinant in both bases. So under 100 eV it isn't given where a jump in the difference between their MP2 correlation energies suggests otherwise, as at about 0.2% of points. MP2 and CCSD(T) correlate the outer 36 of the 82 electrons, and are given only at distances where a gap still lies between those and the rest. In MP2 tests of four heavy pairs that freeze shallow shells, that raised the repulsion by up to 4% at 20 to 110 eV, and by up to 16% at a few eV.", "formulas": "ZBL, Kr–C and Molière aren't calculations of this pair. They're the general screened Coulomb formulas that simulators of sputtering and implantation use, with the last two on Firsov's screening length, as in SDTrimSP's manual (Mutzke et al., report IPP 2019-02).", "numerical_checks": "A sample of 89 pairs was searched again, about twice as widely. Atoms with open d shells are the hardest to search, and there is one such atom in 39 of those pairs, and two in 14. Of the sample's 1845 distances, the second search was over 0.05 eV lower at 5 (at worst by 0.08 eV, for Mg–La at 2.2 Å, or 4% of its energy of 2.11 eV), and the first at 4 (at worst by 0.12 eV, for Br–Zr at 2 Å, or 7.1% of its energy of -1.67 eV). At 24 test geometries of 12 pairs, a much finer grid, exact integrals on the same density, and dropping fewer nearly dependent functions each moved r²SCAN's repulsion by at most 0.004 eV, and at most 0.7%.", "lab_check": "This sort of pair hasn't been checked against measurements, which we have only for pairs of noble gases. Pairs of noble gases missed our check against 26 curves of 14 pairs, which were fitted to the scattering of fast beams between 1954 and 1974, and mostly come from one review (Leonas, Sov. Phys. Usp. 15, 266 (1973)). At the middles of those curves, from 0.4 to 78 eV, r²SCAN's closest approach is off by a mean 5.4% (the mark was 5%, the signed mean is +3.7% and the worst 13%), CCSD(T)'s by 5.4% and the ZBL formula's by 9.7%. In its changes between pairs, of a mean 0.61 Å, r²SCAN is off by 21% (the mark was a third), with the right sign in 219 of the 222 over 0.1 Å.", "free_atoms_in_r²SCAN": {"Kr": {"spin": 0, "highest_filled_level_eV": -9.65}, "Pd": {"spin": 0, "highest_filled_level_eV": -4.03, "spin_in_other_methods": {"Hartree–Fock": 2}}}, "energies_eV": [{"distance_Å": 0.3, "r²SCAN": 10031.5, "LDA": 10005.9, "PBE0": 10025.5, "ωB97M-V": 10031.7, "Hartree–Fock": 10044.0, "ZBL": 10249.1, "Kr–C": 9820.7, "Molière": 10388.4}, {"distance_Å": 0.35, "r²SCAN": 6768.2, "LDA": 6747.9, "PBE0": 6763.8, "ωB97M-V": 6769.2, "Hartree–Fock": 6778.0, "ZBL": 6874.0, "Kr–C": 6584.9, "Molière": 7282.1}, {"distance_Å": 0.4, "r²SCAN": 4803.4, "LDA": 4786.7, "PBE0": 4800.9, "ωB97M-V": 4805.0, "Hartree–Fock": 4815.9, "ZBL": 4771.3, "Kr–C": 4558.3, "Molière": 5265.0}, {"distance_Å": 0.45, "r²SCAN": 3396.5, "LDA": 3384.0, "PBE0": 3394.0, "ωB97M-V": 3397.4, "Hartree–Fock": 3401.6, "MP2": 3398.1, "CCSD(T)": 3398.6, "ZBL": 3404.0, "Kr–C": 3237.6, "Molière": 3891.6}, {"distance_Å": 0.5, "r²SCAN": 2429.2, "LDA": 2419.1, "PBE0": 2427.6, "ωB97M-V": 2430.3, "Hartree–Fock": 2433.1, "MP2": 2429.6, "CCSD(T)": 2430.2, "ZBL": 2483.5, "Kr–C": 2349.1, "Molière": 2923.6}, {"distance_Å": 0.6, "r²SCAN": 1350.4, "LDA": 1342.9, "PBE0": 1349.8, "ωB97M-V": 1351.8, "Hartree–Fock": 1354.5, "MP2": 1350.7, "CCSD(T)": 1351.2, "ZBL": 1392.8, "Kr–C": 1301.8, "Molière": 1707.6}, {"distance_Å": 0.7, "r²SCAN": 810.8, "LDA": 804.4, "PBE0": 810.5, "ωB97M-V": 812.3, "Hartree–Fock": 815.8, "MP2": 811.4, "CCSD(T)": 811.8, "ZBL": 823.2, "Kr–C": 760.5, "Molière": 1029.4}, {"distance_Å": 0.8, "r²SCAN": 500.1, "LDA": 495.0, "PBE0": 500.1, "ωB97M-V": 501.6, "Hartree–Fock": 505.6, "MP2": 499.9, "CCSD(T)": 501.1, "ZBL": 505.9, "Kr–C": 461.9, "Molière": 634.3}, {"distance_Å": 0.9, "r²SCAN": 306.5, "LDA": 302.5, "PBE0": 306.5, "ωB97M-V": 307.9, "Hartree–Fock": 310.9, "MP2": 306.1, "CCSD(T)": 307.1, "ZBL": 320.5, "Kr–C": 288.7, "Molière": 397.2}, {"distance_Å": 1.0, "r²SCAN": 187.9, "LDA": 184.8, "PBE0": 188.1, "ωB97M-V": 189.2, "Hartree–Fock": 191.5, "MP2": 187.4, "CCSD(T)": 188.4, "ZBL": 208.3, "Kr–C": 184.4, "Molière": 251.9}, {"distance_Å": 1.1, "r²SCAN": 116.9, "LDA": 114.4, "PBE0": 117.2, "ωB97M-V": 118.2, "Hartree–Fock": 120.2, "MP2": 116.4, "CCSD(T)": 117.3, "ZBL": 138.3, "Kr–C": 119.7, "Molière": 161.3}, {"distance_Å": 1.2, "r²SCAN": 73.95, "LDA": 71.85, "PBE0": 74.22, "ωB97M-V": 75.11, "Hartree–Fock": 77.02, "MP2": 73.51, "CCSD(T)": 74.33, "ZBL": 93.66, "Kr–C": 78.65, "Molière": 104.2}, {"distance_Å": 1.3, "r²SCAN": 47.27, "LDA": 45.43, "PBE0": 47.54, "ωB97M-V": 48.33, "Hartree–Fock": 50.18, "MP2": 46.87, "CCSD(T)": 47.66, "ZBL": 64.55, "Kr–C": 52.2, "Molière": 67.78}, {"distance_Å": 1.4, "r²SCAN": 30.26, "LDA": 28.63, "PBE0": 30.53, "ωB97M-V": 31.23, "Hartree–Fock": 33.01, "MP2": 29.92, "CCSD(T)": 30.65, "ZBL": 45.21, "Kr–C": 34.91, "Molière": 44.35}, {"distance_Å": 1.5, "r²SCAN": 19.23, "LDA": 17.78, "PBE0": 19.5, "ωB97M-V": 20.11, "Hartree–Fock": 21.79, "MP2": 18.93, "CCSD(T)": 19.61, "ZBL": 32.14, "Kr–C": 23.5, "Molière": 29.17}, {"distance_Å": 1.6, "r²SCAN": 12.01, "LDA": 10.74, "PBE0": 12.28, "ωB97M-V": 12.81, "Hartree–Fock": 14.37, "MP2": 11.76, "CCSD(T)": 12.37, "ZBL": 23.15, "Kr–C": 15.9, "Molière": 19.27}, {"distance_Å": 1.8, "r²SCAN": 4.285, "LDA": 3.299, "PBE0": 4.536, "ωB97M-V": 4.915, "Hartree–Fock": 6.215, "MP2": 4.098, "CCSD(T)": 4.562, "ZBL": 12.45, "Kr–C": 7.377, "Molière": 8.504}, {"distance_Å": 2.0, "r²SCAN": 1.178, "LDA": 0.421, "PBE0": 1.407, "ωB97M-V": 1.651, "Hartree–Fock": 2.713, "MP2": 1.061, "CCSD(T)": 1.383, "ZBL": 6.962, "Kr–C": 3.467, "Molière": 3.8}, {"distance_Å": 2.2, "r²SCAN": 0.049, "LDA": -0.522, "PBE0": 0.253, "ωB97M-V": 0.396, "Hartree–Fock": 1.238, "MP2": 0.011, "CCSD(T)": 0.21, "ZBL": 4.016, "Kr–C": 1.647, "Molière": 1.715}, {"distance_Å": 2.4, "r²SCAN": -0.283, "LDA": -0.704, "PBE0": -0.107, "ωB97M-V": -0.034, "Hartree–Fock": 0.616, "MP2": -0.26, "CCSD(T)": -0.148, "ZBL": 2.372, "Kr–C": 0.789, "Molière": 0.781}], "closest_approach": {"about": "The turning point of a head-on collision with that energy in the centre-of-mass frame, by interpolating each method's energies.", "values": [{"energy_eV": 1, "distance_Å": {"r²SCAN": 2.021, "LDA": 1.938, "PBE0": 2.049, "ωB97M-V": 2.08, "Hartree–Fock": 2.259, "MP2": 2.007, "CCSD(T)": 2.045, "ZBL": 2.743, "Kr–C": 2.335, "Molière": 2.337}, "formulas'_errors_in_%_of_r²SCAN's_distance": {"ZBL": 35.8, "Kr–C": 15.6, "Molière": 15.7}, "of_the_methods_but_Hartree–Fock": {"spread_in_%_of_r²SCAN's_distance": 7.1, "against_ZBL": "all stop the atoms closer together"}}, {"energy_eV": 3, "distance_Å": {"r²SCAN": 1.861, "LDA": 1.814, "PBE0": 1.875, "ωB97M-V": 1.895, "Hartree–Fock": 1.975, "MP2": 1.852, "CCSD(T)": 1.876, "ZBL": 2.31, "Kr–C": 2.039, "Molière": 2.059}, "formulas'_errors_in_%_of_r²SCAN's_distance": {"ZBL": 24.1, "Kr–C": 9.5, "Molière": 10.6}, "of_the_methods_but_Hartree–Fock": {"spread_in_%_of_r²SCAN's_distance": 4.4, "against_ZBL": "all stop the atoms closer together"}}, {"energy_eV": 10, "distance_Å": {"r²SCAN": 1.637, "LDA": 1.613, "PBE0": 1.643, "ωB97M-V": 1.653, "Hartree–Fock": 1.686, "MP2": 1.632, "CCSD(T)": 1.644, "ZBL": 1.874, "Kr–C": 1.72, "Molière": 1.76}, "formulas'_errors_in_%_of_r²SCAN's_distance": {"ZBL": 14.5, "Kr–C": 5.1, "Molière": 7.5}, "of_the_methods_but_Hartree–Fock": {"spread_in_%_of_r²SCAN's_distance": 2.4, "against_ZBL": "all stop the atoms closer together"}}, {"energy_eV": 30, "distance_Å": {"r²SCAN": 1.402, "LDA": 1.39, "PBE0": 1.404, "ωB97M-V": 1.409, "Hartree–Fock": 1.423, "MP2": 1.399, "CCSD(T)": 1.405, "ZBL": 1.521, "Kr–C": 1.438, "Molière": 1.493}, "formulas'_errors_in_%_of_r²SCAN's_distance": {"ZBL": 8.5, "Kr–C": 2.6, "Molière": 6.5}, "of_the_methods_but_Hartree–Fock": {"spread_in_%_of_r²SCAN's_distance": 1.4, "against_ZBL": "all stop the atoms closer together"}}, {"energy_eV": 100, "distance_Å": {"r²SCAN": 1.134, "LDA": 1.129, "PBE0": 1.134, "ωB97M-V": 1.136, "Hartree–Fock": 1.141, "MP2": 1.133, "CCSD(T)": 1.135, "ZBL": 1.183, "Kr–C": 1.142, "Molière": 1.21}, "formulas'_errors_in_%_of_r²SCAN's_distance": {"ZBL": 4.3, "Kr–C": 0.8, "Molière": 6.7}, "of_the_methods_but_Hartree–Fock": {"spread_in_%_of_r²SCAN's_distance": 0.7, "against_ZBL": "all stop the atoms closer together"}}, {"energy_eV": 300, "distance_Å": {"r²SCAN": 0.904, "LDA": 0.902, "PBE0": 0.904, "ωB97M-V": 0.905, "Hartree–Fock": 0.907, "MP2": 0.904, "CCSD(T)": 0.905, "ZBL": 0.915, "Kr–C": 0.892, "Molière": 0.961}, "formulas'_errors_in_%_of_r²SCAN's_distance": {"ZBL": 1.2, "Kr–C": -1.4, "Molière": 6.3}, "of_the_methods_but_Hartree–Fock": {"spread_in_%_of_r²SCAN's_distance": 0.4, "against_ZBL": "all stop the atoms closer together"}}, {"energy_eV": 1000, "distance_Å": {"r²SCAN": 0.658, "LDA": 0.656, "PBE0": 0.658, "ωB97M-V": 0.658, "Hartree–Fock": 0.659, "MP2": 0.658, "CCSD(T)": 0.658, "ZBL": 0.662, "Kr–C": 0.648, "Molière": 0.706}, "formulas'_errors_in_%_of_r²SCAN's_distance": {"ZBL": 0.6, "Kr–C": -1.5, "Molière": 7.3}, "of_the_methods_but_Hartree–Fock": {"spread_in_%_of_r²SCAN's_distance": 0.3, "against_ZBL": "all stop the atoms closer together"}}, {"energy_eV": 3000, "distance_Å": {"r²SCAN": 0.4682, "LDA": 0.4676, "PBE0": 0.4681, "ωB97M-V": 0.4683, "Hartree–Fock": 0.4684, "MP2": 0.468, "CCSD(T)": 0.468, "ZBL": 0.4697, "Kr–C": 0.4616, "Molière": 0.4954}, "formulas'_errors_in_%_of_r²SCAN's_distance": {"ZBL": 0.3, "Kr–C": -1.4, "Molière": 5.8}, "of_the_methods_but_Hartree–Fock": {"spread_in_%_of_r²SCAN's_distance": 0.1, "against_ZBL": "all stop the atoms closer together"}}]}, "momentum_transfer_cross_section": {"about": "The classical scattering integral of 1 − cos θ over the impact area, at that energy in the centre-of-mass frame, by our own quadrature. A calculated curve counts only where it's positive, so the pair's attraction is left out. The nuclear stopping is the energy that the moving atom loses to one at rest, integrated over the impact area, and so is that area times half its loss in a head-on collision. It's for the elements' mean masses, and leaves out electronic stopping.", "values": [{"energy_eV": 100, "area_Å²": {"r²SCAN": 4.62, "LDA": 4.57, "PBE0": 4.62, "ωB97M-V": 4.64, "MP2": 4.61, "CCSD(T)": 4.63, "ZBL": 5.11, "Kr–C": 4.72, "Molière": 5.22}, "formulas'_errors_in_%_of_r²SCAN's_area": {"ZBL": 10.6, "Kr–C": 2.3, "Molière": 13.0}, "nuclear_stopping": {"Kr on Pd": {"energy_in_the_laboratory_eV": 179, "eV_Å²": {"r²SCAN": 407.0, "ZBL": 450.0}}, "Pd on Kr": {"energy_in_the_laboratory_eV": 227, "eV_Å²": {"r²SCAN": 517.0, "ZBL": 572.0}}}}, {"energy_eV": 300, "area_Å²": {"r²SCAN": 3.0, "LDA": 2.98, "PBE0": 3.0, "ωB97M-V": 3.01, "MP2": 3.0, "CCSD(T)": 3.0, "ZBL": 3.13, "Kr–C": 2.96, "Molière": 3.4}, "formulas'_errors_in_%_of_r²SCAN's_area": {"ZBL": 4.3, "Kr–C": -1.2, "Molière": 13.3}, "nuclear_stopping": {"Kr on Pd": {"energy_in_the_laboratory_eV": 536, "eV_Å²": {"r²SCAN": 793.0, "ZBL": 827.0}}, "Pd on Kr": {"energy_in_the_laboratory_eV": 681, "eV_Å²": {"r²SCAN": 1010.0, "ZBL": 1050.0}}}}, {"energy_eV": 1000, "area_Å²": {"r²SCAN": 1.69, "LDA": 1.68, "PBE0": 1.69, "ωB97M-V": 1.69, "MP2": 1.69, "CCSD(T)": 1.69, "ZBL": 1.7, "Kr–C": 1.63, "Molière": 1.92}, "formulas'_errors_in_%_of_r²SCAN's_area": {"ZBL": 0.4, "Kr–C": -3.9, "Molière": 13.6}, "nuclear_stopping": {"Kr on Pd": {"energy_in_the_laboratory_eV": 1787, "eV_Å²": {"r²SCAN": 1490.0, "ZBL": 1500.0}}, "Pd on Kr": {"energy_in_the_laboratory_eV": 2270, "eV_Å²": {"r²SCAN": 1890.0, "ZBL": 1900.0}}}}, {"energy_eV": 3000, "area_Å²": {"r²SCAN": 0.881, "LDA": 0.878, "PBE0": 0.88, "ωB97M-V": 0.881, "MP2": 0.881, "CCSD(T)": 0.881, "ZBL": 0.891, "Kr–C": 0.859, "Molière": 1.01}, "formulas'_errors_in_%_of_r²SCAN's_area": {"ZBL": 1.2, "Kr–C": -2.5, "Molière": 14.7}, "nuclear_stopping": {"Kr on Pd": {"energy_in_the_laboratory_eV": 5362, "eV_Å²": {"r²SCAN": 2330.0, "ZBL": 2360.0}}, "Pd on Kr": {"energy_in_the_laboratory_eV": 6810, "eV_Å²": {"r²SCAN": 2960.0, "ZBL": 2990.0}}}}]}, "electronic_states": {"about": "In r²SCAN. The screening is the energy as a share of the bare nuclei's repulsion. The spin is the excess of electrons with one spin over those with the other, or 2S. Where S² is well over S(S + 1), the determinant mixes several spin states, and its spin needn't be the true ground state's. Other methods' spins are given where their lowest configuration's differs. A dipole is positive if the second atom's end is. The next configuration's energy is over the lowest's, and is given only where one that was run lies within 1 eV. It has to differ in its numbers of σ, π, δ or φ electrons, or of doubly filled orbitals.", "values": [{"distance_Å": 0.3, "screening": 0.126, "electrons": "30 σ, 36 π, 12 δ, 4 φ", "spin": 0, "S²": 0.0, "highest_filled_level_eV": -1.52, "dipole_D": -2.54, "starts_tried": 14}, {"distance_Å": 0.35, "screening": 0.0993, "electrons": "31 σ, 36 π, 12 δ, 3 φ", "spin": 2, "S²": 2.0, "highest_filled_level_eV": -2.24, "dipole_D": 4.48, "next_configuration_eV": 0.66, "starts_tried": 20}, {"distance_Å": 0.4, "screening": 0.0806, "electrons": "32 σ, 36 π, 12 δ, 2 φ", "spin": 0, "S²": 1.0, "highest_filled_level_eV": -1.69, "dipole_D": -1.37, "spin_in_other_methods": {"LDA": 2, "PBE0": 2, "ωB97M-V": 2, "Hartree–Fock": 2}, "next_configuration_eV": 0.78, "starts_tried": 22}, {"distance_Å": 0.45, "screening": 0.0641, "electrons": "34 σ, 36 π, 12 δ", "spin": 2, "S²": 2.0, "highest_filled_level_eV": -2.91, "dipole_D": 0.66, "next_configuration_eV": 0.88, "starts_tried": 19}, {"distance_Å": 0.5, "screening": 0.0509, "electrons": "34 σ, 36 π, 12 δ", "spin": 2, "S²": 2.0, "highest_filled_level_eV": -3.08, "dipole_D": 0.58, "starts_tried": 15}, {"distance_Å": 0.6, "screening": 0.034, "electrons": "34 σ, 36 π, 12 δ", "spin": 0, "S²": 0.78, "highest_filled_level_eV": -3.19, "dipole_D": 0.49, "spin_in_other_methods": {"Hartree–Fock": 2, "MP2": 2}, "starts_tried": 13}, {"distance_Å": 0.7, "screening": 0.0238, "electrons": "34 σ, 36 π, 12 δ", "spin": 0, "S²": 0.17, "highest_filled_level_eV": -3.06, "dipole_D": 1.01, "spin_in_other_methods": {"Hartree–Fock": 2}, "next_configuration_eV": 0.91, "starts_tried": 8}, {"distance_Å": 0.8, "screening": 0.0168, "electrons": "34 σ, 36 π, 12 δ", "spin": 0, "S²": 0.0, "highest_filled_level_eV": -3.79, "dipole_D": -0.7, "starts_tried": 6}, {"distance_Å": 0.9, "screening": 0.0116, "electrons": "34 σ, 36 π, 12 δ", "spin": 0, "S²": 0.0, "highest_filled_level_eV": -5.26, "dipole_D": -0.95, "starts_tried": 5}, {"distance_Å": 1.0, "screening": 0.00788, "electrons": "34 σ, 36 π, 12 δ", "spin": 0, "S²": 0.0, "highest_filled_level_eV": -5.97, "dipole_D": -0.03, "starts_tried": 5}, {"distance_Å": 1.1, "screening": 0.00539, "electrons": "34 σ, 36 π, 12 δ", "spin": 0, "S²": 0.0, "highest_filled_level_eV": -6.39, "dipole_D": 0.81, "starts_tried": 5}, {"distance_Å": 1.2, "screening": 0.00372, "electrons": "34 σ, 36 π, 12 δ", "spin": 0, "S²": 0.0, "highest_filled_level_eV": -6.5, "dipole_D": 1.34, "starts_tried": 5}, {"distance_Å": 1.3, "screening": 0.00258, "electrons": "34 σ, 36 π, 12 δ", "spin": 0, "S²": 0.0, "highest_filled_level_eV": -6.27, "dipole_D": 1.59, "starts_tried": 5}, {"distance_Å": 1.4, "screening": 0.00178, "electrons": "34 σ, 36 π, 12 δ", "spin": 0, "S²": 0.0, "highest_filled_level_eV": -6.11, "dipole_D": 1.62, "starts_tried": 5}, {"distance_Å": 1.5, "screening": 0.00121, "electrons": "34 σ, 36 π, 12 δ", "spin": 0, "S²": 0.0, "highest_filled_level_eV": -5.99, "dipole_D": 1.52, "starts_tried": 5}, {"distance_Å": 1.6, "screening": 0.000806, "electrons": "34 σ, 36 π, 12 δ", "spin": 0, "S²": 0.0, "highest_filled_level_eV": -5.88, "dipole_D": 1.32, "starts_tried": 5}, {"distance_Å": 1.8, "screening": 0.000323, "electrons": "34 σ, 36 π, 12 δ", "spin": 0, "S²": 0.0, "highest_filled_level_eV": -5.43, "dipole_D": 0.83, "starts_tried": 12}, {"distance_Å": 2.0, "screening": 9.88e-05, "electrons": "34 σ, 36 π, 12 δ", "spin": 0, "S²": 0.0, "highest_filled_level_eV": -4.92, "dipole_D": 0.33, "starts_tried": 12}, {"distance_Å": 2.2, "screening": 4.53e-06, "electrons": "34 σ, 36 π, 12 δ", "spin": 0, "S²": 0.0, "highest_filled_level_eV": -4.55, "dipole_D": -0.05, "starts_tried": 12}, {"distance_Å": 2.4, "screening": -2.85e-05, "electrons": "34 σ, 36 π, 12 δ", "spin": 0, "S²": 0.0, "highest_filled_level_eV": -4.27, "dipole_D": -0.29, "starts_tried": 12}]}, "convergence_with_the_basis": [{"distance_Å": 0.45, "r²SCAN_eV": {"double_zeta": 3423.5, "triple_zeta": 3396.5, "quadruple_zeta": 3393.3}, "triple_over_quadruple_in_%": 0.1}, {"distance_Å": 0.9, "r²SCAN_eV": {"double_zeta": 308.5, "triple_zeta": 306.5, "quadruple_zeta": 305.5}, "triple_over_quadruple_in_%": 0.3}, {"distance_Å": 1.4, "r²SCAN_eV": {"double_zeta": 30.81, "triple_zeta": 30.26, "quadruple_zeta": 30.13}, "triple_over_quadruple_in_%": 0.5}, {"distance_Å": 1.8, "r²SCAN_eV": {"double_zeta": 4.346, "triple_zeta": 4.285, "quadruple_zeta": 4.242}, "triple_over_quadruple_in_%": 1.0}], "against_VASP": {"about": "How close VASP's PAW files can come. These are other runs than those above: r²SCAN without spin and with Fermi smearing of 0.3 eV, for the pair and its atoms, so that both codes treat spin and occupations alike. The values are free energies. VASP had its PBE-made files, a cubic box of 11 Å and the stated cutoff. Its error is against PySCF with all electrons, and includes those of its frozen cores, its overlapping spheres, its cutoff and its box, and that of PySCF's basis. The box's reached 3.5% in tests with Cs, at 3 eV. VASP's error is given as a percentage only where the all-electron repulsion is over 3 eV. A null is a run that didn't converge or finish, as VASP's may not where its spheres overlap far.", "values": [{"distance_Å": 1.0, "all_electrons_eV": 188.2, "VASP_eV": {"Kr and Pd at 400 eV": 154.3, "Kr and Pd_pv at 400 eV": 190.7, "Kr_GW and Pd_sv_GW at 900 eV": 153.1}, "error_in_%": {"Kr and Pd at 400 eV": -18.0, "Kr and Pd_pv at 400 eV": 1.3, "Kr_GW and Pd_sv_GW at 900 eV": -18.6}}, {"distance_Å": 1.1, "all_electrons_eV": 117.2, "VASP_eV": {"Kr and Pd at 400 eV": 108.2, "Kr and Pd_pv at 400 eV": 127.5, "Kr_GW and Pd_sv_GW at 900 eV": 99.11}, "error_in_%": {"Kr and Pd at 400 eV": -7.7, "Kr and Pd_pv at 400 eV": 8.8, "Kr_GW and Pd_sv_GW at 900 eV": -15.4}}, {"distance_Å": 1.2, "all_electrons_eV": 74.21, "VASP_eV": {"Kr and Pd at 400 eV": 74.52, "Kr and Pd_pv at 400 eV": 84.17, "Kr_GW and Pd_sv_GW at 900 eV": 65.7}, "error_in_%": {"Kr and Pd at 400 eV": 0.4, "Kr and Pd_pv at 400 eV": 13.4, "Kr_GW and Pd_sv_GW at 900 eV": -11.5}}, {"distance_Å": 1.3, "all_electrons_eV": 47.53, "VASP_eV": {"Kr and Pd at 400 eV": 49.97, "Kr and Pd_pv at 400 eV": 54.63, "Kr_GW and Pd_sv_GW at 900 eV": 44.17}, "error_in_%": {"Kr and Pd at 400 eV": 5.1, "Kr and Pd_pv at 400 eV": 14.9, "Kr_GW and Pd_sv_GW at 900 eV": -7.1}}, {"distance_Å": 1.4, "all_electrons_eV": 30.52, "VASP_eV": {"Kr and Pd at 400 eV": 32.59, "Kr and Pd_pv at 400 eV": 34.78, "Kr_GW and Pd_sv_GW at 900 eV": 29.59}, "error_in_%": {"Kr and Pd at 400 eV": 6.8, "Kr and Pd_pv at 400 eV": 13.9, "Kr_GW and Pd_sv_GW at 900 eV": -3.1}}, {"distance_Å": 1.5, "all_electrons_eV": 19.49, "VASP_eV": {"Kr and Pd at 400 eV": 20.78, "Kr and Pd_pv at 400 eV": 21.76, "Kr_GW and Pd_sv_GW at 900 eV": 19.46}, "error_in_%": {"Kr and Pd at 400 eV": 6.6, "Kr and Pd_pv at 400 eV": 11.6, "Kr_GW and Pd_sv_GW at 900 eV": -0.2}}, {"distance_Å": 1.6, "all_electrons_eV": 12.27, "VASP_eV": {"Kr and Pd at 400 eV": 13.0, "Kr and Pd_pv at 400 eV": 13.41, "Kr_GW and Pd_sv_GW at 900 eV": 12.45}, "error_in_%": {"Kr and Pd at 400 eV": 6.0, "Kr and Pd_pv at 400 eV": 9.2, "Kr_GW and Pd_sv_GW at 900 eV": 1.5}}, {"distance_Å": 1.8, "all_electrons_eV": 4.54, "VASP_eV": {"Kr and Pd at 400 eV": 4.789, "Kr and Pd_pv at 400 eV": 4.838, "Kr_GW and Pd_sv_GW at 900 eV": 4.623}, "error_in_%": {"Kr and Pd at 400 eV": 5.5, "Kr and Pd_pv at 400 eV": 6.6, "Kr_GW and Pd_sv_GW at 900 eV": 1.8}}, {"distance_Å": 2.0, "all_electrons_eV": 1.421, "VASP_eV": {"Kr and Pd at 400 eV": 1.513, "Kr and Pd_pv at 400 eV": 1.521, "Kr_GW and Pd_sv_GW at 900 eV": 1.433}}, {"distance_Å": 2.2, "all_electrons_eV": 0.267, "VASP_eV": {"Kr and Pd at 400 eV": 0.301, "Kr and Pd_pv at 400 eV": 0.305, "Kr_GW and Pd_sv_GW at 900 eV": 0.263}}]}, "run_times": ["a free atom's levels in PySCF, in r²SCAN and then Hartree–Fock, to choose its frozen core, 2 runs (1 atoms): 3 to 4 s each on 16 vCPUs (AMD EPYC, Intel Xeon).", "all-electron runs of a free atom in PySCF: a search of its configurations in r²SCAN, and then LDA, PBE0, ωB97M-V, Hartree–Fock, MP2 and CCSD(T), 2 runs (1 atoms): 10 to 96 s each on 16 vCPUs (AMD EPYC).", "all-electron runs of the pair at each distance in PySCF: a search of its configurations in r²SCAN, and then LDA, PBE0, ωB97M-V, Hartree–Fock, MP2 and CCSD(T) (2 atoms): 3,331 s on 32 vCPUs (AMD EPYC).", "a search of the pair's configurations, in all-electron Hartree–Fock in PySCF (2 atoms): 750 s on 16 vCPUs (AMD EPYC).", "all-electron runs of a free atom in PySCF, from each high-spin filling of its s and d orbitals: r²SCAN, LDA, PBE0, ωB97M-V, Hartree–Fock, MP2 and CCSD(T) (1 atoms): 70 s on 16 vCPUs (AMD EPYC).", "all-electron r²SCAN single points without spin in PySCF, of the pair and its atoms (2 atoms): 135 s on 16 vCPUs (AMD EPYC)."]}